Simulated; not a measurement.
{"step": "CH3C(O)CHC(CH2)O* → CH3C(O)CHCCH2* + O*", "face": "IrAl(110)", "about": "Part of a network of reactions for the thermal atomic layer deposition of IrAl on itself. The slab was cut from the crystal at rev-vdW-DF2's lattice (a = 3.006 Å), and is 6.5 Å thick, with its lowest 50% of atoms held and Al and Ir outermost. In rev-vdW-DF2 it had the lowest surface energy, by only 1 to 3%, of 8 endings of 5 low-index faces that aren't polar, each in its smallest cell, at chemical potentials midway between those of the film's equilibria with its two neighbouring solids. In rev-vdW-DF2's tests of this slab with Cl, CO and an adatom, a finer k-mesh than the energies' moved an energy of adsorption by up to 0.04 eV (2.2%), a wider cell (where the site was the same) by 0.02 eV (1.0%), and more held layers by 0.08 eV (4.1%), where the percentages are of those energies' mean size.", "method": "Plane-wave PAW DFT in our DFT code. rev-vdW-DF2 made the structures and vibrations, from starts that learned potentials proposed, and r²SCAN+rVV10, optB88-vdW and RPBE are single points on those structures. optB88-vdW is close kin to rev-vdW-DF2, so their agreement shows little, and RPBE has no dispersion, so it binds large fragments too weakly. A star marks what is adsorbed. Each fragment is alone in its cell on a clean face, where a film that grows is crowded and rough. Energies are electronic, with no zero-point energy unless they say so. The slab is Al32Ir32, with its lowest 32 atoms held, in a cell of 1.02 nm² by 25 Å, with a dipole correction. Its k-mesh is 2×2 shifted for structures and 3×3 for energies, which are extrapolated from a Gaussian smearing of 0.2 eV. Each energy had a search for lower electronic states. rev-vdW-DF2's also tested for a magnet, and the other methods have spin only where it found one. Wavenumbers are with the slab held still, so by the reduced mass the stretch of a bond to one of its atoms is too low, by up to about half where that atom is much the lighter. Reactants and products are each at their lowest found, and apart, from runs that aren't among those timed here. Atoms count as bonded within 1.22 times the sum of their covalent radii plus 0.1 Å, and hollows of different stacking aren't told apart.", "search": "The learned potential PET-MAD began 18 scans and 40 guesses with the bonds half made, and refined the lowest, which it also tried at 24 other places. Another learned potential climbed from 32 copies of the lowest tops. DFT tried 2 of the lowest paths, and a lower one may exist. Moves between sites and conformers are taken to be faster than the step. One calculator jumped between all these structures, which is the likely cause of any warning on its trajectory's energy.", "known_errors": ["Against 15 barriers of small molecules on Ru, Rh, Ir and NiAl, derived from measurements (three are those of functionals that match molecular beams, one of them RPBE), the mean absolute error was 0.41 eV (46% of the mean size) in rev-vdW-DF2, 0.50 (55%) in r²SCAN+rVV10, 0.35 (39%) in optB88-vdW and 0.16 (18%) in RPBE. On average rev-vdW-DF2 put the 7 from the gas 0.56 eV (77%) too low, the 5 splittings on the surface 0.29 eV (31%) too low and the 3 recombinations 0.28 eV (22%) too high. In rev-vdW-DF2, 29 differences between them of over 0.2 eV (0.87 on average) were 58% off, and 86% had the right sign. So rev-vdW-DF2 missed our pass mark (0.2 eV and 25%, with differences under 50% off and 85% right in sign). RPBE met it. Trends between faces are barely tested. No measured case had a halogen, a precursor or a large ligand, or was on Mo or a silicide.", "A random 162 steps were searched again on PET-MAD alone, about three times as hard and from another seed. In rev-vdW-DF2 its top was over 0.1 eV lower (about 14% of a typical barrier) in 24, and that much higher in 11. Only 10 of the lower ones were converged saddles that lead to the products, and those were at most 0.5 eV lower.", "As a test of the program alone, VASP made r²SCAN+rVV10 single points on the same structures for 1099 steps of smaller fragments without spin. Its barriers differed from our DFT code's by a mean 0.004 eV (0.6% of their mean size), and by at most 0.03."], "outcome": "The top is a saddle that was converged on DFT's forces, with a negative curvature along its mode. DFT relaxations from its two sides gave the structures before and after it. Those could stop at 0.05 eV/Å, so either may be a shelf and no true minimum.", "top_above_the_reactants_eV": {"rev-vdW-DF2": 1.01, "r²SCAN+rVV10": 1.06, "optB88-vdW": 0.97, "RPBE": 1.17, "range": "0.20 eV, 19% of their mean size (0.09 eV without RPBE)"}, "reaction_energy_eV": {"rev-vdW-DF2": 0.03, "r²SCAN+rVV10": 0.11, "optB88-vdW": -0.06, "RPBE": -0.17, "range": "0.28 eV, of values near zero (0.17 eV without RPBE)", "signs": "differ"}, "rates": {"about": "By transition-state theory, at kT/h over the highest in free energy of the top and the two sides, with no tunnelling, diffusion or count of equivalent paths. Where two fragments meet, a constant is per site, and is to be multiplied by both coverages. The adsorbate's atoms vibrate harmonically on a rigid slab, with imaginary modes and those under 50 cm⁻¹ raised to that, which understates the entropy of what is loosely bound.", "°C": [200, 300, 400], "forward": {"rev-vdW-DF2_zero_point_change_to_the_top_eV": -0.09, "rev-vdW-DF2_prefactor_over_the_top_at_300_°C_per_s": "5.7e+12", "log10_rate_constant_per_s": {"rev-vdW-DF2": [2.9, 4.7, 5.9], "r²SCAN+rVV10": [2.4, 4.3, 5.6], "optB88-vdW": [3.4, 5.1, 6.3], "RPBE": [1.2, 3.3, 4.8], "range": [2.2, 1.8, 1.5], "range_without_RPBE": [1.0, 0.8, 0.7]}}, "backward": {"rev-vdW-DF2_zero_point_change_to_the_top_eV": -0.02, "rev-vdW-DF2_prefactor_over_the_top_at_300_°C_per_s": "1.1e+12", "log10_rate_constant_per_s": {"rev-vdW-DF2": [1.8, 3.6, 4.9], "r²SCAN+rVV10": [2.2, 3.9, 5.1], "optB88-vdW": [1.4, 3.3, 4.6], "RPBE": [-2.0, 0.5, 2.2], "range": [4.2, 3.4, 2.9], "range_without_RPBE": [0.8, 0.6, 0.5]}}}, "in_rev-vdW-DF2": {"apart": {"CH3C(O)CHC(CH2)O*": "C to 1 Ir (×2); C to 1 Al; O to 1 Al (×2)", "CH3C(O)CHCCH2*": "C to 1 Ir (×2); O to 1 Al", "O*": "O to 2 Al and 1 Ir"}, "along_the_path": {"before": {"eV_against_the_top_on_the_structures_mesh": -0.16, "parting_C4–O5_Å": 1.45, "bonded": "C to 1 Ir (×2); O to 2 Al; O to 1 Al"}, "top": {"eV_against_the_top_on_the_structures_mesh": 0.0, "parting_C4–O5_Å": 1.79, "bonded": "C to 1 Ir (×2); O to 2 Al; O to 1 Al and 1 Ir"}, "after": {"eV_against_the_top_on_the_structures_mesh": -0.76, "parting_C4–O5_Å": 2.83, "bonded": "C to 1 Ir (×2); O to 2 Al and 1 Ir; O to 1 Al"}}, "at_the_top": {"bonds_to_the_slab_Å": {"C1–Ir(s)": [2.22], "C4–Ir(s)": [2.07], "O5–Al(s)": [1.84, 1.88], "O13–Al(s)": [1.88], "O13–Ir(s)": [2.31]}, "own_bonds_Å": {"C1–C4": 1.51, "C4–C6": 1.45, "C6–C8": 1.36, "C8–C9": 1.49, "C8–O13": 1.37}, "bader_charge_e": -2.1, "bader_charges_e": {"C1": -0.17, "C4": -0.01, "O5": -1.34, "C6": 0.0, "C8": 0.52, "C9": 0.04, "O13": -1.28}, "work_function_eV": {"clean": 5.22, "with_it": 4.46}, "d_band_centre_of_the_bonded_atoms_when_clean_eV": -1.69, "largest_move_of_a_slab_atom_Å": 0.24, "wavenumbers_cm-1": "387i 71 130 153 180 219 246 264 291 357 403 471 479 508 566 576 640 663 755 887 958 989 1008 1016 1055 1154 1181 1289 1356 1374 1411 1425 1561 2920 2929 2976 2978 3041 3058", "structure_Å": "C1 0.00 0.00 1.85; H2 0.83 -0.37 2.47; H3 -0.46 0.85 2.38; C4 -0.98 -1.13 1.63; O5 -2.49 -0.27 1.18; C6 -1.36 -2.00 2.73; H7 -0.81 -1.91 3.67; C8 -2.35 -2.93 2.64; C9 -2.73 -3.90 3.70; H10 -2.07 -3.82 4.57; H11 -2.66 -4.93 3.30; H12 -3.77 -3.75 4.02; O13 -3.13 -3.02 1.51; Ir(s) 0.96 0.52 -0.09; Ir(s) -0.51 -1.92 -0.22; Al(s) -1.63 0.74 -0.08; Al(s) -3.26 -1.68 0.20; Ir(s) -2.31 -4.30 -0.23"}}, "run_times": ["a search for a fragment's poses with the learned potential PET-MAD (77 atoms): 572 s on 16 vCPUs (Intel Xeon).", "a search for a step's saddles with the learned potential PET-MAD (77 atoms): 612 s on 16 vCPUs (AMD EPYC).", "rev-vdW-DF2 search for a saddle and its ends in our DFT code, with the learned potential PET-MAD choosing the steps (77 atoms): 1,639 s on 16 vCPUs (Intel Xeon).", "rev-vdW-DF2 relaxation of a slab in our DFT code (64 atoms): 18 s on 16 vCPUs (AMD EPYC).", "rev-vdW-DF2 single point on a slab in our DFT code, with a search for lower electronic states, 3 runs (64 to 77 atoms): 13 to 500 s each on 16 vCPUs (AMD EPYC, Intel Xeon).", "r²SCAN+rVV10 single point on a slab in our DFT code, with a search for lower electronic states, 2 runs (64 to 77 atoms): 79 to 117 s each on 16 vCPUs (AMD EPYC).", "optB88-vdW single point on a slab in our DFT code, with a search for lower electronic states, 2 runs (64 to 77 atoms): 30 to 152 s each on 16 vCPUs (AMD EPYC, Intel Xeon).", "RPBE single point on a slab in our DFT code, with a search for lower electronic states, 2 runs (64 to 77 atoms): 19 to 51 s each on 16 vCPUs (AMD EPYC, Intel Xeon).", "searches for saddles and their ends with a learned potential, and not DFT (77 atoms): 5 s on one shared H100.", "rev-vdW-DF2 force constants of an adsorbate by finite differences in our DFT code, 3 runs (77 atoms): 320 to 668 s each on 16 vCPUs (AMD EPYC, Intel Xeon)."]}